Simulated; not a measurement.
{"formula": "K3CdB5O10", "space_group": "P2_1/c", "property": "relaxed structure and ground state", "method": {"name": "r²SCAN", "program": "VASP 6.6.1", "in_general": "The crystal is relaxed with density functional theory in VASP, a plane-wave PAW code, using r²SCAN, a meta-GGA functional, with spin. DFT starts from a learned potential's guess (PET-MAD or PET-OMat) where that lies near the starting structure, and from the starting structure too where the guess goes far. A few collinear magnetic orders are tried wherever a moment survives, and the relaxation keeps the starting symmetry unless such an order lowers it. All this is at 0 K, for perfectly ordered crystals, without zero-point energy, spin–orbit coupling, a Hubbard U or long-range dispersion forces. VASP gives the energies, forces and stresses, and our own optimiser moves the atoms and the cell, with the stress corrected for the finite cutoff."}, "values": {"volume_Å3_per_atom": 13.72, "density_g_per_cm3": 2.83, "formation_energy_eV_per_atom": -2.405, "cohesive_energy_eV_per_atom": 5.69, "band_gap_eV": 4.47, "least_direct_gap_eV": 4.54, "magnetic_order": "none"}, "structure": {"cell": {"a": 7.572, "b": 19.115, "c": 8.327, "beta": 120.09}, "sites": [["K", "4e", 0.1275, 0.0774, 0.1416], ["K", "4e", 0.1513, 0.0655, 0.7015], ["K", "4e", 0.2828, 0.7479, 0.0669], ["Cd", "4e", 0.3812, 0.5955, 0.3545], ["B", "4e", 0.0526, 0.1888, 0.3564], ["B", "4e", 0.3, 0.2165, -0.0034], ["B", "4e", 0.3402, 0.574, 0.9818], ["B", "4e", 0.3561, 0.5692, 0.6943], ["B", "4e", 0.4237, 0.1575, 0.5584], ["O", "4e", 0.0971, 0.2397, 0.8935], ["O", "4e", 0.1336, 0.6706, 0.2743], ["O", "4e", 0.2052, 0.1407, 0.4556], ["O", "4e", 0.2623, 0.5477, 0.0817], ["O", "4e", 0.269, 0.5476, 0.8013], ["O", "4e", 0.3031, 0.5344, 0.5361], ["O", "4e", 0.3304, 0.1475, 0.013], ["O", "4e", 0.4536, 0.2339, 0.5724], ["O", "4e", 0.4797, 0.6278, 0.043], ["O", "4e", 0.4843, 0.6263, 0.7538]], "relaxed_in": "r²SCAN", "starting_structure": "a measured one from the Crystallography Open Database", "before_relaxation": {"space_group": "P2_1/c", "cell": {"a": 7.671, "b": 19.177, "c": 8.287, "beta": 120.98}, "sites": [["K", "4e", 0.1346, 0.0781, 0.1411], ["K", "4e", 0.1557, 0.0655, 0.7015], ["K", "4e", 0.2741, 0.7474, 0.0544], ["Cd", "4e", 0.3726, 0.5973, 0.3479], ["B", "4e", 0.0626, 0.1896, 0.3656], ["B", "4e", 0.309, 0.2165, 0.0004], ["B", "4e", 0.3367, 0.5742, 0.9767], ["B", "4e", 0.3502, 0.5694, 0.6865], ["B", "4e", 0.4313, 0.1584, 0.5632], ["O", "4e", 0.108, 0.2398, 0.8995], ["O", "4e", 0.1278, 0.6717, 0.2573], ["O", "4e", 0.213, 0.1415, 0.4584], ["O", "4e", 0.2631, 0.5475, 0.0768], ["O", "4e", 0.2666, 0.5473, 0.794], ["O", "4e", 0.2968, 0.5353, 0.5273], ["O", "4e", 0.3392, 0.1478, 0.0156], ["O", "4e", 0.4624, 0.2343, 0.5782], ["O", "4e", 0.4744, 0.6282, 0.0375], ["O", "4e", 0.4754, 0.6268, 0.7457]]}}, "measured": ["Measured at an unlisted temperature: a = 7.671 Å, b = 19.177 Å, c = 8.287 Å and β = 120.98° (Yu et al., Journal of Solid State Chemistry, 2011; COD 1563216). The relaxed volume is 0.2% smaller. In the measured cell, the relaxed fractional coordinates put every atom within 0.13 Å of its measured place."], "notes_on_the_results": {"notes": ["Relaxed K₃CdB₅O₁₀: space group P2_1/c, 76 atoms in the primitive cell, 13.72 Å³ per atom, 2.83 g/cm³", "Neighbours: K1 and K3 have 8 O (7 at 2.62 to 3.07 and 1 at 3.44 to 3.45 Å) [more O from 3.67 Å]. K2 has 7 O at 2.69 to 3.19 Å [1 more O at 3.62 Å]. Cd has 4 O (1 at 2.14, 2 at 2.18 and 1 at 2.21 Å) [CdO₄, with angles of 94 to 121°]. B1, B2, B3 and B4 have 3 O at 1.32 to 1.41 Å. B5 has 4 O (2 at 1.47 and 2 at 1.48 Å). O1 has 2 B at 1.40 Å (121° apart) and 2 K at 3.07 and 3.45 Å. O2 and O6 have 1 B at 1.32 to 1.34 Å, 1 Cd at 2.18 to 2.21 Å (B–O–Cd 111 to 145°) and 3 K at 2.62 to 3.09 Å. O3, O8, O9 and O10 have 2 B at 1.38 to 1.48 Å (124 to 126° apart) and 2 K at 2.67 to 2.97 Å. O4 and O7 have 1 B at 1.33 to 1.34 Å, 1 Cd at 2.14 to 2.18 Å (B–O–Cd 114 to 126°) and 2 K at 2.64 to 2.84 Å. O5 has 2 B at 1.41 Å (121° apart) and 3 K (1 at 2.68, 1 at 3.19 and 1 at 3.44 Å). The shortest K–B distance is 3.01 Å, K–Cd 3.45 Å and K–K 3.67 Å.", "Formation energy: −2.405 eV per atom, from bcc K (space group Im-3m), hcp Cd (space group P6_3/mmc), α-rhombohedral B (space group R-3m) and O₂ molecules.", "Magnetism: no moments survive from a start with parallel spins.", "Band gap (r²SCAN): 4.47 eV, indirect, from a point near k = (0.32, 0, −0.41) to Γ. The least direct gap is 4.54 eV, at Γ. Here k is in the reciprocal axes of the conventional cell."]}, "run_times": {"this_calculation": ["The learned potential PET-MAD, first guess at the structure, which DFT may not use (76 atoms): 24 s on 4 vCPUs (Intel Xeon).", "VASP, r²SCAN single point, 2 runs (76 atoms): 36 min (9 k-points, spin-polarised, light settings) and 40 min (24 k-points) on 16 vCPUs (AMD EPYC).", "The learned potential PET-OMat, finite-difference Hessian to precondition DFT's relaxation (76 atoms): 25 s on 4 vCPUs (Intel Xeon).", "VASP, r²SCAN relaxation (76 atoms, 9 k-points, 7 steps): 87 min on 16 vCPUs (AMD EPYC).", "VASP, r²SCAN single point with band energies (76 atoms, 10 k-points, bands at 58 k-points): 2.1 h on 16 vCPUs (AMD EPYC).", "Together these used 76 vCPU-hours."]}}